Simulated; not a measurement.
{"formula": "Ba2SrSn2Sb4", "space_group": "C2/m", "property": "plasma frequency and Fermi velocity", "method": {"name": "r²SCAN+rVV10", "program": "The DFT code and BoltzTraP2 26.3.1", "known_error": "In our tests on 28 metals, its plasma frequencies missed the measured ones by 13% in the median and were mostly too high, most of all in the magnets Fe and FeSn, at 1.7 and 2.6 times the measured."}, "notes": ["BoltzTraP2 interpolated the bands from 524 irreducible k-points. The sums over the Fermi surface are at 300 K, without spin–orbit coupling. The plasma frequency is Drude's, unscreened. All electrons are taken to have one mean free path λ, which isn't calculated. Correlations that make electrons heavier are left out."], "values": {"plasma_frequency_eV": 2.47, "rms_fermi_velocity_1e5_m_per_s": 5.06, "resistivity_times_mean_free_path_1e-16_ohm_m2": 45.5, "lowest_plasma_frequency_eV": 1.14, "highest_plasma_frequency_eV": 3.38, "resistivity_times_mean_free_path_along_best_axis_1e-16_ohm_m2": 25.6, "resistivity_times_mean_free_path_along_worst_axis_1e-16_ohm_m2": 152}, "structure": {"cell": {"a": 16.598, "b": 5.265, "c": 7.591, "beta": 106.89}, "sites": [["Ba", "4i", 0.1364, 0, 0.5883], ["Sr", "2a", 0, 0, 0], ["Sn", "4i", 0.3354, 0, 0.9795], ["Sb", "4i", 0.2126, 0, 0.2006], ["Sb", "4i", 0.4928, 0, 0.2947]], "relaxed_in": "r²SCAN+rVV10", "starting_structure": "a calculated one from the Alexandria database"}, "ground_state": {"method": "r²SCAN+rVV10", "program": "dft", "energy_above_hull_meV_per_atom": 52, "magnetic_order": "none"}, "notes_on_the_results": {"notes": ["The plasma frequency is 3.38 eV along b, 2.37 at 22° from the normal to the ab plane and 1.14 along [10−1], with a root mean square of 2.47. On their own k-mesh, these sums have 0.32 states per eV and atom at the Fermi level.", "The resistivity times λ is 25.6 × 10⁻¹⁶ Ω m² along b, 49.4 at 22° from the normal to the ab plane and 152 along [10−1], with a harmonic mean of 45.5."]}, "run_times": {"this_property": ["r²SCAN+rVV10 single point with band energies, 5 runs (9 atoms, 160 k-points): from 15 s (bands at 70 k-points) to 25 s (bands at 320 k-points) on 16 vCPUs (AMD EPYC), summing to 1.8 min.", "BoltzTraP2, band interpolation and Boltzmann transport, 3 runs (9 atoms, 3 bands): from 3 s (70 irreducible k-points) to 3 s (524 irreducible k-points) on 4 vCPUs (AMD EPYC), summing to 9 s.", "Together these used 29 vCPU-minutes."]}}